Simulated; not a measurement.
{"formula": "GaCr3VTe8", "space_group": "R3m", "property": "magnetic ground state among collinear orders", "method": {"name": "r²SCAN+rVV10", "program": "dft", "known_error": "On metals of V to Ni other than oxides and halides in our tests, it told rightly whether a magnet has a net moment or is an antiferromagnet in 82 of 96, made strong magnets' net moments 14% too large on average, and gave moments to 13 of 22 that have no magnetic order. Its competing phases and elements may have used one too. Put on one zero, their energies agreed within 0.13 meV per atom in nine of ten, but about one magnetic run in fifty ended in another state."}, "notes": ["The moments are spins alone, and a site's is that within a sphere whose radius is about 0.4 of its atom's shortest bond.", "A label such as Te1 counts that element's sites, in the structure's order.", "The values with spin–orbit coupling rest on a further run, with no atom moved and the spins started along c. All the others leave it out.", "The polarisation is averaged over about 0.1 eV.", "Moments that are too large can reverse the polarisation's sign, as they do in iron.", "In our tests, without rVV10, r²SCAN made most magnetic metals' net moments too large, a few by over half. A weak moment can be several times too large, and even a large one may not be real."], "caution": "Some of these results are doubtful; see the notes after them.", "values": {"magnetic_order": "ferromagnetic", "kind_of_order_is_decided_in_this_method": true, "net_moment_μB_per_formula_unit": 9.98, "magnetisation_T": 0.33, "site_moments_μB": {"Ga": 0.04, "Cr": 3.07, "V": 1.98, "Te1": -0.21, "Te2": -0.12, "Te3": -0.14, "Te4": -0.21}, "spin_polarisation_at_fermi_level_percent": 75, "with_spin_orbit": {"sizes_of_spin_moments_μB": {"Cr": 3.08, "V": 2.0, "Te": 0.17}, "net_spin_moment_μB_per_formula_unit": 10.16}, "without_it_on_the_same_k_points": {"sizes_of_spin_moments_μB": {"Cr": 3.07, "V": 1.98, "Te": 0.17}, "net_spin_moment_μB_per_formula_unit": 10.0}, "list_of_orders": [{"order": "parallel spins", "energy_meV_per_magnetic_atom": 0}, {"order": "spins opposed in none of the Cr–V pairs at 3.55 Å, none of the Cr–Cr pairs at 4.20 Å and all of the Cr–V pairs at 4.31 Å", "energy_meV_per_magnetic_atom": 31}, {"order": "spins opposed in none of the Cr–V pairs at 3.55 Å, 2/3 of the Cr–Cr pairs at 4.20 Å and 1/3 of the Cr–V pairs at 4.31 Å", "energy_meV_per_magnetic_atom": 32}, {"order": "spins opposed in all of the Cr–V pairs at 3.55 Å, none of the Cr–Cr pairs at 4.20 Å and none of the Cr–V pairs at 4.31 Å", "energy_meV_per_magnetic_atom": 73}, {"order": "Cr opposed to V (spins opposed in all of the Cr–V pairs at 3.55 Å, none of the Cr–Cr pairs at 4.20 Å and all of the Cr–V pairs at 4.31 Å) (1.5 μB on V)", "energy_meV_per_magnetic_atom": 102}]}, "structure": {"cell": {"a": 7.923, "c": 19.185}, "sites": [["Ga", "3a", 0, 0, 0], ["Cr", "9b", 0.1568, 0.8432, 0.4583], ["V", "3a", 0, 0, 0.6056], ["Te", "3a", 0, 0, 0.3743], ["Te", "3a", 0, 0, 0.8635], ["Te", "9b", 0.1505, 0.8495, 0.7075], ["Te", "9b", 0.1645, 0.8355, 0.2031]], "relaxed_in": "r²SCAN+rVV10", "starting_structure": "a calculated one, made by putting other elements into a structure from the Materials Project or the Crystallography Open Database and relaxing it with the learned potential PET-OMat"}, "ground_state": {"method": "r²SCAN+rVV10", "program": "dft", "energy_above_hull_meV_per_atom": 20}, "notes_on_the_results": {"notes": ["By their coarse meshes of k-points, the list's energies can be several meV off.", "This is the lowest state found from nine collinear starts. The list's distances and energies, per Cr or V atom, are from rougher runs with fewer k-points, on the structure relaxed from parallel spins. With the two compared states relaxed and with the full k-points, the best other state lies 29 meV per Cr or V atom higher. The list leaves out further states, from +48 up.", "The V ions lie on a symmetry axis and, by a rough count from the net moment, may have their d level partly filled, and no run started from a Jahn–Teller distortion that alternates from ion to ion. So r²SCAN+rVV10 could have missed a gap that needs such a distortion, or an order of the orbitals or charges.", "Spin–orbit coupling takes the ground state's density of states at the Fermi level from 0.15 to 0.26 per eV per atom."]}}